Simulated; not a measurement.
{"film": "Ru", "face": "Ru(0001)", "precursor": "Ru(C6H6)(tmm)", "co_reactants": ["O2", "NH3"], "abbreviations": {"tmm": "trimethylenemethane, C4H6", "C6H6": "benzene, C6H6"}, "about": "A calculated cycle of thermal atomic layer deposition (ALD), in growth on one face of the film itself, so it says nothing of nucleation on another material. Its values are calculated, and use a measurement only where they say so. The precursor and the process may never have been tried, and volatility wasn't calculated. * marks an adsorbed species, (g) a gas and (s) a solid. Formulas show which atoms are joined, and no multiple bonds.", "caveat": "In rev-vdW-DF2's tests of this slab with Cl, CO and an adatom, a finer k-mesh than the energies' moved an energy of adsorption by up to 0.01 eV (0.5%), a wider cell (where the site was the same) by 0.01 eV (0.6%), and more held layers by 0.07 eV (3.3%), where the percentages are of those energies' mean size.", "series": ["Thermal ALD on Ru(0001) with O2 and then NH3, in which the metal's precursor changes", "Thermal ALD on Ru(0001) from Ru(C6H6)(tmm), in which the co-reactant changes", "Thermal ALD from Ru(C6H6)(tmm) and O2 and then NH3, in which the film or its face changes"], "conditions": "Ru(C6H6)(tmm) at 10 Pa for 2 s, then O2 at 100 Pa for 10 s, then NH3 at 100 Pa for 10 s, each followed by 5 s in vacuum.", "method": {"slab": "The slab was cut from the crystal at rev-vdW-DF2's lattice (a = 2.711, c = 4.276 Å), and is 6.4 Å thick, with its lowest 50% of atoms held.", "dft": "Plane-wave PAW DFT in our DFT code. Each adsorbed fragment and each step was calculated alone on a slab about 11 to 14 Å wide. Learned potentials proposed poses and paths, and rev-vdW-DF2 gave the structures and the adsorbates' harmonic vibrations. r²SCAN+rVV10, optB88-vdW and RPBE are single points on those. optB88-vdW is close kin to rev-vdW-DF2, so their agreement shows little. RPBE has no dispersion, and can leave a molecule unbound on those structures, which acts as a false barrier to its landing, so its kinetics means little for bulky precursors.", "network": "The steps were listed by rule: the loss of each ligand, the scissions of small fragments, chosen transfers of H and of ligands, and the ways to volatile products. A step outside that list may be faster. A metal complex or silane that any of our cycles doses is taken only in the pose in which it lands, even where a step makes it on the face. Some have a form that is lower by 0.2 to about 2 eV, so such a step can be far too slow. A larger ligand breaks down only by the one or two routes that a rough search with the learned potential PET-MAD found easiest, and takes H in one order. That choice matters: for one Ru precursor, adding other cycles' carbon fragments cut the growth 7 to 600 times, and the precursor's own deposition thousands of times.", "rates": "Harmonic transition-state theory, on the adsorbates' own modes less a saddle's lowest, with those under 50 cm⁻¹ raised to that, and ideal gases with their full entropy. There's no tunnelling, and equivalent paths count once. Diffusion and a molecule's landing in its adsorbed state are assumed to have no barrier. An atom joins or leaves a solid, with no barrier, as a bare adatom. On a flat face a lone one usually lies well above the solid, so the last ligand may leave more easily at a real step or island. A metal atom can also do so with one of the face's O, as at a kink, and in a further run with one halogen. Either can give etching, which may or may not be real. Where DFT's layers of a compound film's own elements, or of Al or Zn, gather into islands, atoms also pass straight between those and the solids, which can speed etching as well as growth, though a step's values are a lone adatom's. Other atoms first have to leave theirs.", "simulation": "Our own mean-field rate equations, with 15 sites a nm² and nothing fitted to measurements, ran from the clean face for up to 100 cycles. Residues can go on building up for thousands, so even a growth that isn't marked as still changing may later fall, or stop. By-products never return, one with a metal, Si or B but no C or H leaves no faster than its vapour pressure in that functional allows (where it isn't also a reactant, and the calculated solids and 100 Pa of O2 can make it up; RPBE's is often many powers of ten above the others', and can give false etching), and the face keeps its structure. In a cycle, residues stay on top and block the face, and a solid that their chemical potentials favour is only noted. The precursor was also run by itself, on the steps that all its cycles on this face share, and once more with its metal's carbides, nitrides, oxides and phosphides free to grow and one atomic layer of the film within reach. Any carbon of its own can also become graphite, with no barrier, in a third such run, and in no other. In those three its own O, and its N except on a nitride, are crowded as its other fragments are. No other solid has a surface of its own, so the model can miss the growth of an oxide that ends a real window. The cycles ended sooner only where they repeated exactly, or were very slow to integrate. Any others are marked as still changing if their deposit varied by over 5% plus 0.005 atoms a nm² in the last 30, unless they swing. A swing's mean can depend on the time steps. Bare foreign adatoms that are under 1e-20 a site name no solid, unless the face also holds islands of them, or bare carbon chains.", "crowding": "A fragment's binding weakens as in DFT's layers of it, or of one with the same two or more atoms other than H, and steeply beyond the densest, which a small cell can make too sharp for a large ligand. Any other, and NH3, is raised by the layer's spreading pressure times its van der Waals footprint, and if it's volatile by at most its binding. Any attraction in DFT's layers is left out, unless single atoms gather into islands. A gas with a calculated vapour pressure counts as volatile above 1e-4 Pa, a sharp switch that can itself start or stop the growth. Only this cycle's own layers lend their curves, so another cycle on this face may crowd the same fragment differently. A molecule that may lie on top of the layer takes almost no room, so one that evaporates slowly can pile up past a layer. A metal complex's saddle is raised as its reactants are, and any other by the mean of its two sides. There are no hydrogen bonds between unlike species, so NH3 and H2O are hindered too much. In 5678 of our rev-vdW-DF2 calculations of a fragment or a saddle in a layer of another, made after this rule was chosen, the mean rise was 0.52 eV, and 0.80 eV by this rule, whose mean error was 0.50 eV (77% of the rises' mean size). 40% of those layers were of O, CO, Cl or F, and 75% on pure metals. A full layer can jam, since a step's products need their whole size in it, which can give a false lack of growth. Growth can be very sensitive to those sizes: making one residue 7% smaller cut one cycle's a hundredfold, and giving fragments that differ only in H their own sizes, in place of one, moved some onsets by over 200 K, in several functionals alike. The model also assumes that H crowds only H, that bare metal atoms crowd only each other, that a co-reactant's own O, N, halogen, Si, B, Al or Zn species crowd only each other (but for O beside a halide or oxide precursor), and that all the rest crowd each other. In DFT's layers those groups do crowd each other. The assumption stands in for a real layer's defects and for reactions on top of it, so the groups' amounts can add up to more than a real face holds. One further run has a single group. Where a layer was calculated in two cells, and its lone fragment binds more strongly in the wider one than in the narrower, that gain is left out, as is any smaller repulsion."}, "checks_against_measurements": ["This model missed our pass mark against published processes (70% of each outcome right, and temperatures within 50 K, better than guessing their median and 75% in order). So did an earlier version, whose cases guided its changes. It ran at its own doses, on flat faces, and is fitted to no case, but wasn't built blind to any. Growth counted, self-limited or not, at any temperature that the paper tried, unless one foreign solid stayed favoured. The figures are rev-vdW-DF2's. Its new cases are too few for a pass. Of 6 processes that grew the metal, it grew it in 3, but all of those are just old cases with one more dose. In 6 that grew an oxide or a nitride, it grew no metal, but nothing else either. For 7 precursors, its temperatures of decomposition were a mean 219 K from the published ones (42% of the absolute temperature; +162 K with its sign), or 120 K (23%; +40 K) if their carbon can become graphite, against 85 K for guessing their median. Many of the published ones are only upper bounds, and one is disputed. On the old cases, which are no test of the changes, it grew the metal in 19 of the 24 that did (RPBE in 4, and rev-vdW-DF2 in 2 if every adsorbate crowds every other), and wrongly in 3 of the 11 that didn't. It was off by 78 K (16%; +58 K) in 18 lowest reported temperatures of growth, against 47 K for guessing, and by 267 K (50%; +255 K) in 8 of decomposition, or 126 K (24%; +37 K) with graphite, against 86 K. Temperatures outside 50 to 650 °C count as those ends, and without graphite 9 of the 15 precursors didn't decompose below 650 °C. Most of the processes that grew the metal burn the ligands of Ru, Rh or Ir, and none confirms the model's growth from a chloride, or of a silicide or an aluminide.", "Against the tabulated enthalpies of 26 whole reactions of 12 precursors (halides, carbonyls and RuO₄), for each molecule of precursor, the mean absolute error was 1.57 eV (47% of the mean size) in rev-vdW-DF2, 1.59 (47%) in r²SCAN+rVV10, 1.94 (57%) in optB88-vdW and 1.76 (52%) in RPBE. Every one was too far uphill in every method, so the methods' spread doesn't show this error. VASP repeated three of them in all but RPBE, and was a further 0.05 to 0.36 eV uphill (2% to 13% of the error). In rev-vdW-DF2, 93 differences between them of over 0.3 eV (5.1 on average) were 15% off, and 95% had the right sign. So rev-vdW-DF2 missed our pass mark (0.5 eV and 15%). For 3 that burn two precursors' ligands, the mean absolute error was 5.53 eV (8.9% of the mean size) in rev-vdW-DF2, 4.46 (7.1%) in r²SCAN+rVV10, 5.67 (9.1%) in optB88-vdW and 4.88 (7.8%) in RPBE. So rev-vdW-DF2 missed our pass mark (the same).", "Against 15 barriers of small molecules on Ru, Rh, Ir and NiAl, derived from measurements (three are those of functionals that match molecular beams, one of them RPBE), the mean absolute error was 0.41 eV (46% of the mean size) in rev-vdW-DF2, 0.50 (55%) in r²SCAN+rVV10, 0.35 (39%) in optB88-vdW and 0.16 (18%) in RPBE. On average rev-vdW-DF2 put the 7 from the gas 0.56 eV (77%) too low, the 5 splittings on the surface 0.29 eV (31%) too low and the 3 recombinations 0.28 eV (22%) too high. In rev-vdW-DF2, 29 differences between them of over 0.2 eV (0.87 on average) were 58% off, and 86% had the right sign. So rev-vdW-DF2 missed our pass mark (0.2 eV and 25%, with differences under 50% off and 85% right in sign). RPBE met it. Trends between faces are barely tested. No measured case had a halogen, a precursor or a large ligand, or was on Mo or a silicide.", "Against 9 binding energies of H, O and small molecules on Ru, Rh and Ir, derived from measurements, the mean absolute error was 0.33 eV (29% of the mean size) in rev-vdW-DF2, 0.49 (43%) in r²SCAN+rVV10, 0.33 (29%) in optB88-vdW and 0.29 (25%) in RPBE. In rev-vdW-DF2, all of them were too strong. RPBE's error is mostly that of NH₃ and two alkanes, which it binds too weakly or not at all. In rev-vdW-DF2, 7 differences between them of over 0.2 eV (0.61 on average) were 25% off, and 100% had the right sign. So rev-vdW-DF2 missed our pass mark (0.2 eV and 25%, with differences under 50% off and 85% right in sign). Trends between faces are barely tested. No measured case had a halogen, a precursor or a large ligand, or was on Mo or a compound."], "this_network": {"fragments": 119, "steps": {"with a saddle": 198, "with no saddle on their lowest proposed path": 3, "with an estimated top": 4}, "layers": 18}, "how_steps_are_given": "Each functional's list is the reaction energy and the barrier (electronic, in eV), and log10 of the rate constant per second at 200, 300 and 400 °C. All are for the bare face, and count from reactants that lie apart, so crowding changes them. A rate is the constant times each reactant's coverage, and a landing's is for one site at its dose's pressure. The bonds and the prefactor are rev-vdW-DF2's, and the prefactor goes with the electronic barrier at 300 °C. The lists of fastest steps rank only scissions, chosen transfers and desorption, and not additions or most other reverse steps, which may be faster.", "cycle": {"simulation": "rev-vdW-DF2's at 325 °C", "outcome": "self-limited growth", "its last cycle's balance for each Ru atom, to two figures, without traces but with side reactions, which an endless supply of gas can make huge": "Ru(C6H6)(tmm)(g) + 4.2 O2(g) → Ru(s) + 0.96 C6H6(g) + 4.1 CO2(g) + 0.14 CO(g) + 3 H2(g) + 0.12 H2O(g)", "route": "One closed route along that cycle's net flows, for one unit of Ru. Others run beside it, so its net reaction needn't be the balance. On balance this route takes up no NH3.", "net": {"reaction": "Ru(C6H6)(tmm)(g) + 4 O2(g) → Ru(s) + C6H6(g) + 4 CO2(g) + 3 H2(g)", "electronic energy, and free energy at 200, 300 and 400 °C with each gas at 1 bar, in eV": {"rev-vdW-DF2": [-17.36, -19.43, -19.77, -20.13], "r²SCAN+rVV10": [-16.93, -19.0, -19.34, -19.69], "optB88-vdW": [-17.52, -19.59, -19.93, -20.29], "RPBE": [-17.21, -19.27, -19.62, -19.97]}, "agreement": "The functionals agree on the sign at 300 °C, where they differ by up to 0.59 eV, or 3% of its mean size.", "by_other_methods": {"about": "Enthalpy at 298 K, partly from measurement. The gases and the solid's free atoms are in each method, in Gaussians, with rev-vdW-DF2's vibrations. The atoms condense by their elements' measured enthalpies of sublimation (CRC Handbook, 2000), and a compound forms from its elements in rev-vdW-DF2. It has no spin–orbit coupling, whose lowering of a heavy atom would put deposition further downhill. No rate or simulation uses it. Against the tabulated enthalpies of 12 reductions of gaseous halides and oxides by H₂, the mean absolute error was 0.46 eV (20% of the mean size) in ωB97M-V, 0.55 (23%) in ωB97M(2) and 0.35 (15%) in CCSD(T). So ωB97M-V missed our pass mark (0.5 eV and 15%). On the 26 reactions by which the slabs' methods were checked, the mean absolute error was 0.72 eV (21% of the mean size) in ωB97M-V, 0.85 (25%) in ωB97M(2) and 0.32 (9.4%) in CCSD(T). On the 3 that burn ligands, the mean absolute error was 1.68 eV (2.7% of the mean size) in ωB97M-V, 1.68 (2.7%) in ωB97M(2) and 0.32 (2.1%) in CCSD(T) (on the 1 that gave a value). No scored case had Rh or Ir.", "enthalpy_at_25_°C_eV": {"CCSD(T)": -18.22, "ωB97M-V": -18.55, "ωB97M(2)": -17.74}}}, "doses": [{"dose": "Ru(C6H6)(tmm)", "sum": "Ru(C6H6)(tmm)(g) → Ru(s) + C6H6(g) + 1/2 CHCCHCC* + 1/2 CCHC* + 9/4 H2(g)", "steps": [{"step": "Ru(C6H6)(tmm)(g) → Ru(C6H6)(tmm)*", "rev-vdW-DF2": [-1.74, 0.0, 3.7, 3.7, 3.6], "r²SCAN+rVV10": [-2.09, 0.0, 3.7, 3.7, 3.6], "optB88-vdW": [-1.64, 0.0, 3.7, 3.7, 3.6], "RPBE": [0.19, 0.19, -2.0, -1.5, -1.1]}, {"step": "Ru(C6H6)(tmm)* → Ru(CH2C(CH)CH2)(C6H6)* + H*", "rev-vdW-DF2": [-2.59, 0.62, 7.4, 8.3, 8.9], "r²SCAN+rVV10": [-2.74, 0.66, 7.0, 7.9, 8.6], "optB88-vdW": [-2.54, 0.66, 7.0, 7.9, 8.6], "RPBE": [-2.11, 0.4, 9.7, 10.2, 10.5], "bonds_at_the_saddle": "C–H 1.51 Å", "log10_prefactor": 13.7}, {"step": "Ru(CH2C(CH)CH2)(C6H6)* → Ru(C6H6)* + CH2C(CH)CH2*", "rev-vdW-DF2": [0.04, 0.33, 9.6, 10.2, 10.6], "r²SCAN+rVV10": [-0.04, 0.32, 9.6, 10.2, 10.6], "optB88-vdW": [0.05, 0.33, 9.6, 10.2, 10.6], "RPBE": [-0.12, 0.29, 10.0, 10.5, 10.9], "bonds_at_the_saddle": "Ru–C 2.75 Å", "log10_prefactor": 13.1}, {"step": "Ru(C6H6)* → Ru* + C6H6*", "note": "Its top is the highest of several saddles.", "rev-vdW-DF2": [-0.42, 0.63, 5.4, 6.4, 7.1], "r²SCAN+rVV10": [-0.5, 0.64, 5.3, 6.4, 7.1], "optB88-vdW": [-0.25, 0.75, 4.1, 5.3, 6.2], "RPBE": [0.34, 1.38, -2.7, -0.2, 1.5], "bonds_at_the_saddle": "Ru–C 2.63 Å", "log10_prefactor": 11.9}, {"step": "C6H6* → C6H6(g)", "rev-vdW-DF2": [2.45, 2.45, -9.6, -5.1, -1.9], "r²SCAN+rVV10": [2.83, 2.83, -13.7, -8.5, -4.8], "optB88-vdW": [2.2, 2.2, -7.0, -2.9, -0.1], "RPBE": [0.64, 0.64, 9.6, 10.8, 11.6], "log10_prefactor": 16.4}, {"step": "CH2C(CH)CH2* → CH2C(C)CH2* + H*", "rev-vdW-DF2": [-0.33, 0.27, 11.1, 11.5, 11.8], "r²SCAN+rVV10": [-0.38, 0.26, 11.2, 11.6, 11.8], "optB88-vdW": [-0.29, 0.3, 10.7, 11.2, 11.5], "RPBE": [-0.29, 0.3, 10.7, 11.2, 11.5], "bonds_at_the_saddle": "C–H 1.59 Å", "log10_prefactor": 13.8}, {"step": "CH2C(C)CH2* → CH2C(C)CH* + H*", "rev-vdW-DF2": [0.1, 0.64, 7.6, 8.6, 9.3], "r²SCAN+rVV10": [0.06, 0.63, 7.7, 8.7, 9.4], "optB88-vdW": [0.21, 0.74, 6.5, 7.7, 8.5], "RPBE": [0.19, 0.72, 6.8, 7.9, 8.7], "bonds_at_the_saddle": "C–H 1.65 Å", "log10_prefactor": 14.2}, {"step": "CH2C(C)CH* → CH2C(C)C* + H*", "rev-vdW-DF2": [0.2, 0.74, 6.7, 7.8, 8.6], "r²SCAN+rVV10": [0.14, 0.72, 6.9, 8.0, 8.8], "optB88-vdW": [0.31, 0.85, 5.5, 6.8, 7.8], "RPBE": [0.33, 0.88, 5.2, 6.6, 7.6], "bonds_at_the_saddle": "C–H 1.65 Å", "log10_prefactor": 14.3}, {"step": "CH2C(C)C* → CH2CC* + C*", "rev-vdW-DF2": [-0.64, 0.5, 8.3, 9.3, 9.9], "r²SCAN+rVV10": [-0.77, 0.55, 7.8, 8.8, 9.5], "optB88-vdW": [-0.68, 0.42, 9.2, 10.0, 10.5], "RPBE": [-0.7, 0.29, 10.6, 11.1, 11.5], "bonds_at_the_saddle": "C–C 1.89 Å", "log10_prefactor": 13.7}, {"step": "CH2CC* → CHCC* + H*", "rev-vdW-DF2": [-0.01, 0.69, 6.7, 7.8, 8.6], "r²SCAN+rVV10": [-0.09, 0.67, 7.0, 8.0, 8.8], "optB88-vdW": [0.07, 0.77, 5.9, 7.1, 8.0], "RPBE": [0.12, 0.8, 5.5, 6.8, 7.8], "bonds_at_the_saddle": "C–H 1.55 Å", "log10_prefactor": 13.9}, {"step": "CHCC* → C2* + CH*", "times": "1/2", "rev-vdW-DF2": [-0.22, 1.0, 2.4, 4.2, 5.4], "r²SCAN+rVV10": [-0.32, 1.02, 2.2, 4.0, 5.3], "optB88-vdW": [-0.2, 1.01, 2.3, 4.1, 5.4], "RPBE": [-0.18, 1.01, 2.3, 4.1, 5.4], "bonds_at_the_saddle": "C–C 2.40 Å", "log10_prefactor": 13.0}, {"step": "CHCC* + C* → CCHCC*", "times": "1/2", "rev-vdW-DF2": [0.09, 1.17, 0.6, 2.7, 4.3], "r²SCAN+rVV10": [0.23, 1.35, -1.3, 1.2, 3.0], "optB88-vdW": [0.09, 1.16, 0.7, 2.8, 4.3], "RPBE": [0.04, 1.15, 0.9, 3.0, 4.5], "bonds_at_the_saddle": "C–C 2.04 Å", "log10_prefactor": 13.0}, {"step": "CCHCC* + CH* → CHCCHCC*", "times": "1/2", "rev-vdW-DF2": [-0.07, 1.15, 0.9, 3.0, 4.5], "r²SCAN+rVV10": [0.01, 1.26, -0.2, 2.1, 3.7], "optB88-vdW": [-0.07, 1.18, 0.6, 2.8, 4.3], "RPBE": [-0.09, 1.15, 0.9, 3.1, 4.6], "bonds_at_the_saddle": "C–C 2.03 Å", "log10_prefactor": 13.2}, {"step": "C2* + H* → CHC*", "times": "1/2", "rev-vdW-DF2": [-0.48, 0.82, 4.7, 6.3, 7.4], "r²SCAN+rVV10": [-0.42, 0.89, 4.1, 5.7, 6.9], "optB88-vdW": [-0.52, 0.83, 4.7, 6.3, 7.3], "RPBE": [-0.55, 0.82, 4.8, 6.3, 7.4], "bonds_at_the_saddle": "C–H 1.60 Å", "log10_prefactor": 13.5}, {"step": "CHC* + C* → CCHC*", "times": "1/2", "rev-vdW-DF2": [0.33, 1.23, 0.0, 2.3, 3.9], "r²SCAN+rVV10": [0.47, 1.34, -1.1, 1.4, 3.1], "optB88-vdW": [0.3, 1.25, -0.1, 2.2, 3.8], "RPBE": [0.27, 1.23, 0.1, 2.3, 3.9], "bonds_at_the_saddle": "C–C 1.90 Å", "log10_prefactor": 13.1}, {"step": "2 H* → H2*, with no saddle by assumption", "times": "9/4", "note": "Many starts of H2* fell apart as they relaxed on the learned potential PET-MAD, so the simulation lets it split and rejoin with no saddle, beside any path that has one. DFT didn't test that.", "reaction_energy_eV": {"r²SCAN+rVV10": 0.77, "optB88-vdW": 0.67, "RPBE": 0.66}}, {"step": "H2* → H2(g)", "times": "9/4", "rev-vdW-DF2": [0.52, 0.52, 9.1, 9.9, 10.5], "r²SCAN+rVV10": [0.69, 0.69, 7.3, 8.5, 9.3], "optB88-vdW": [0.44, 0.44, 9.9, 10.6, 11.1], "RPBE": [0.28, 0.28, 11.6, 12.0, 12.3], "log10_prefactor": 14.5}, {"step": "Ru* → Ru(s)", "reaction_energy_eV": {"rev-vdW-DF2": -1.34, "r²SCAN+rVV10": -1.37, "optB88-vdW": -1.26, "RPBE": -1.24}}]}, {"dose": "O2", "sum": "1/2 CHCCHCC* + 1/2 CCHC* + 4 O2(g) → 4 CO2(g) + 3/4 H2(g)", "steps": [{"step": "CHCCHCC* → CCHCC* + CH*", "times": "1/2", "rev-vdW-DF2": [0.07, 1.22, 0.9, 3.1, 4.7], "r²SCAN+rVV10": [-0.01, 1.25, 0.6, 2.8, 4.4], "optB88-vdW": [0.07, 1.25, 0.6, 2.9, 4.4], "RPBE": [0.09, 1.24, 0.7, 2.9, 4.5], "bonds_at_the_saddle": "C–C 2.03 Å", "log10_prefactor": 13.8}, {"step": "CCHCC* → CHCC* + C*", "times": "1/2", "rev-vdW-DF2": [-0.09, 1.08, 2.1, 4.0, 5.4], "r²SCAN+rVV10": [-0.23, 1.12, 1.7, 3.7, 5.1], "optB88-vdW": [-0.09, 1.08, 2.1, 4.1, 5.4], "RPBE": [-0.04, 1.1, 1.9, 3.8, 5.2], "bonds_at_the_saddle": "C–C 2.04 Å", "log10_prefactor": 13.5}, {"step": "CCHC* → CHC* + C*", "times": "1/2", "rev-vdW-DF2": [-0.33, 0.91, 4.3, 5.9, 7.1], "r²SCAN+rVV10": [-0.47, 0.86, 4.7, 6.3, 7.4], "optB88-vdW": [-0.3, 0.95, 3.9, 5.6, 6.8], "RPBE": [-0.27, 0.96, 3.7, 5.5, 6.7], "bonds_at_the_saddle": "C–C 1.90 Å", "log10_prefactor": 13.9}, {"step": "CHCC* → C2* + CH*", "times": "1/2", "values": "as above"}, {"step": "O2(g) → O2*", "times": "4", "rev-vdW-DF2": [-1.0, 0.0, 5.2, 5.1, 5.1], "r²SCAN+rVV10": [-0.82, 0.0, 5.2, 5.1, 5.1], "optB88-vdW": [-1.02, 0.0, 5.2, 5.1, 5.1], "RPBE": [-0.36, 0.0, 5.2, 5.0, 4.7]}, {"step": "O2* → 2 O*, with no saddle by assumption", "times": "4", "note": "Many starts of O2* fell apart as they relaxed on the learned potential PET-MAD, so the simulation lets it split and rejoin with no saddle, beside any path that has one. DFT didn't test that.", "reaction_energy_eV": {"rev-vdW-DF2": -5.12, "r²SCAN+rVV10": -5.59, "optB88-vdW": -5.11, "RPBE": -4.73}}, {"step": "CHC* + O* → CHCO*", "rev-vdW-DF2": [0.84, 2.14, -9.6, -5.6, -2.8], "r²SCAN+rVV10": [0.98, 2.37, -12.0, -7.6, -4.5], "optB88-vdW": [0.85, 2.1, -9.2, -5.3, -2.5], "RPBE": [0.65, 2.05, -8.7, -4.9, -2.2], "bonds_at_the_saddle": "C–O 1.81 Å", "log10_prefactor": 13.2}, {"step": "CHCO* → CO* + CH*", "rev-vdW-DF2": [-0.89, 0.36, 10.0, 10.6, 11.1], "r²SCAN+rVV10": [-0.95, 0.43, 9.3, 10.1, 10.6], "optB88-vdW": [-0.99, 0.34, 10.2, 10.8, 11.3], "RPBE": [-1.11, 0.26, 11.1, 11.5, 11.9], "bonds_at_the_saddle": "C–C 1.74 Å", "log10_prefactor": 13.8}, {"step": "CH* → C* + H*", "times": "2", "rev-vdW-DF2": [0.05, 0.84, 5.2, 6.6, 7.6], "r²SCAN+rVV10": [-0.04, 0.82, 5.4, 6.8, 7.8], "optB88-vdW": [0.11, 0.9, 4.6, 6.1, 7.2], "RPBE": [0.12, 0.9, 4.7, 6.2, 7.2], "bonds_at_the_saddle": "C–H 1.62 Å", "log10_prefactor": 14.1}, {"step": "C2* + H* → CHC*", "times": "1/2", "values": "as above"}, {"step": "C* + O* → CO*", "times": "3", "rev-vdW-DF2": [0.25, 2.28, -10.4, -6.1, -3.2], "r²SCAN+rVV10": [0.44, 2.51, -12.7, -8.1, -4.8], "optB88-vdW": [0.18, 2.3, -10.6, -6.3, -3.3], "RPBE": [-0.21, 2.21, -9.6, -5.5, -2.6], "bonds_at_the_saddle": "C–O 1.77 Å", "log10_prefactor": 13.9}, {"step": "CO* + O* → CO2*", "times": "4", "rev-vdW-DF2": [1.39, 1.67, -4.9, -1.8, 0.4], "r²SCAN+rVV10": [1.45, 1.85, -6.7, -3.3, -0.9], "optB88-vdW": [1.46, 1.68, -5.0, -1.9, 0.3], "RPBE": [1.5, 1.68, -4.9, -1.8, 0.3], "bonds_at_the_saddle": "O–C 1.69 Å", "log10_prefactor": 12.9}, {"step": "CO2* → CO2(g)", "times": "4", "rev-vdW-DF2": [0.5, 0.5, 10.9, 11.8, 12.4], "r²SCAN+rVV10": [0.74, 0.74, 8.3, 9.7, 10.6], "optB88-vdW": [0.45, 0.45, 11.4, 12.2, 12.8], "RPBE": [-0.37, 0.0, 13.0, 13.1, 13.1], "log10_prefactor": 16.2}, {"step": "2 H* → H2*, with no saddle by assumption", "times": "3/4", "values": "as above"}, {"step": "H2* → H2(g)", "times": "3/4", "values": "as above"}]}]}, "competing_reactions": {"fastest_steps_of_each_reactant_and_ligand": {"Ru(C6H6)(tmm)*": [{"step": "Ru(C6H6)(tmm)* → Ru(CH2C(CH)CH2)(C6H6)* + H*", "values": "as above"}, {"step": "Ru(C6H6)(tmm)* → Ru(cyclo[CCHCHCHCHCH])(tmm)* + H*", "rev-vdW-DF2": [-3.18, 0.7, 6.6, 7.6, 8.3], "r²SCAN+rVV10": [-3.56, 0.69, 6.6, 7.7, 8.4], "optB88-vdW": [-2.86, 0.78, 5.7, 6.9, 7.7], "RPBE": [-1.95, 0.75, 6.0, 7.2, 8.0], "bonds_at_the_saddle": "C–H 1.60 Å", "log10_prefactor": 13.7}, {"step": "Ru(C6H6)(tmm)* + O* → Ru(C6H6)* + CH2C(CH2)CH2O*", "note": "Its top isn't a converged saddle, but is held where a learned potential's was.", "rev-vdW-DF2": [-1.55, 5.1, 6.3, 7.1], "r²SCAN+rVV10": [-1.64, 0.79, 4.2, 5.6, 6.6], "optB88-vdW": [-1.51, 0.65, 5.7, 6.8, 7.6], "RPBE": [-1.25, 0.41, 8.3, 8.9, 9.4], "log10_prefactor": 12.5}, {"step": "Ru(C6H6)(tmm)* → Ru(C6H6)(tmm)(g)", "rev-vdW-DF2": [1.74, 1.74, -1.8, 1.4, 3.5], "r²SCAN+rVV10": [2.09, 2.09, -5.6, -1.8, 0.9], "optB88-vdW": [1.64, 1.64, -0.8, 2.2, 4.3], "RPBE": [-0.19, 0.0, 13.0, 13.1, 13.1], "log10_prefactor": 16.6}], "O2*": [{"step": "O2* → 2 O*", "note": "Its lowest proposed path had no saddle. Any further barrier is the height of a pose on that path over the lowest one.", "rev-vdW-DF2": [-5.12, 0.0, 13.0, 13.1, 13.1], "r²SCAN+rVV10": [-5.59, 0.0, 13.0, 13.1, 13.1], "optB88-vdW": [-5.11, 0.0, 13.0, 13.1, 13.1], "RPBE": [-4.73, 0.0, 13.0, 13.1, 13.1], "log10_prefactor": 13.1}, {"step": "O2* → O2(g)", "rev-vdW-DF2": [1.0, 1.0, 5.8, 7.5, 8.7], "r²SCAN+rVV10": [0.82, 0.82, 7.7, 9.1, 10.1], "optB88-vdW": [1.02, 1.02, 5.5, 7.3, 8.5], "RPBE": [0.36, 0.36, 12.6, 13.1, 13.1], "log10_prefactor": 16.3}], "NH3*": [{"step": "NH3* → NH3(g)", "rev-vdW-DF2": [1.19, 1.19, 3.7, 5.6, 7.0], "r²SCAN+rVV10": [1.3, 1.3, 2.4, 4.6, 6.1], "optB88-vdW": [1.17, 1.17, 3.9, 5.8, 7.2], "RPBE": [0.64, 0.64, 9.5, 10.4, 11.1], "log10_prefactor": 16.1}, {"step": "NH3* + O* → NH2* + OH*", "rev-vdW-DF2": [0.55, 1.15, 1.0, 3.0, 4.4], "r²SCAN+rVV10": [0.57, 1.22, 0.3, 2.4, 3.9], "optB88-vdW": [0.58, 1.14, 1.1, 3.1, 4.5], "RPBE": [0.66, 1.13, 1.2, 3.2, 4.6], "bonds_at_the_saddle": "N–H 2.07 Å, H–O 0.99 Å", "log10_prefactor": 13.1}, {"step": "NH3* → NH2* + H*", "rev-vdW-DF2": [-0.18, 1.21, 1.0, 3.0, 4.4], "r²SCAN+rVV10": [-0.24, 1.24, 0.7, 2.8, 4.2], "optB88-vdW": [-0.12, 1.27, 0.4, 2.5, 3.9], "RPBE": [-0.01, 1.36, -0.6, 1.7, 3.2], "bonds_at_the_saddle": "N–H 1.42 Å", "log10_prefactor": 13.7}], "tmm*": [{"step": "tmm* → CH2C(CH)CH2* + H*", "rev-vdW-DF2": [0.2, 0.77, 6.4, 7.6, 8.4], "r²SCAN+rVV10": [0.14, 0.75, 6.6, 7.7, 8.5], "optB88-vdW": [0.34, 0.91, 5.0, 6.4, 7.4], "RPBE": [0.33, 0.88, 5.2, 6.6, 7.6], "bonds_at_the_saddle": "C–H 1.60 Å", "log10_prefactor": 14.4}, {"step": "tmm* + O* → CH2C(CH)CH2* + OH*", "rev-vdW-DF2": [0.93, 1.88, -5.0, -1.8, 0.5], "r²SCAN+rVV10": [0.95, 1.96, -5.8, -2.5, -0.1], "optB88-vdW": [1.04, 2.02, -6.5, -3.0, -0.6], "RPBE": [0.99, 1.97, -6.0, -2.6, -0.2], "bonds_at_the_saddle": "C–H 1.50 Å, H–O 1.24 Å", "log10_prefactor": 14.8}], "C6H6*": [{"step": "C6H6* → cyclo[CCHCHCHCHCH]* + H*", "rev-vdW-DF2": [0.28, 0.84, 5.3, 6.6, 7.6], "r²SCAN+rVV10": [0.26, 0.86, 5.0, 6.4, 7.4], "optB88-vdW": [0.35, 0.9, 4.6, 6.1, 7.1], "RPBE": [0.34, 0.89, 4.7, 6.2, 7.2], "bonds_at_the_saddle": "C–H 1.66 Å", "log10_prefactor": 14.0}, {"step": "C6H6* + O* → cyclo[CCHCHCHCHCH]* + OH*", "rev-vdW-DF2": [1.02, 1.84, -5.4, -2.2, 0.1], "r²SCAN+rVV10": [1.07, 1.99, -7.0, -3.5, -1.0], "optB88-vdW": [1.05, 1.88, -5.8, -2.5, -0.2], "RPBE": [1.01, 1.84, -5.4, -2.2, 0.1], "bonds_at_the_saddle": "C–H 1.52 Å, H–O 1.19 Å", "log10_prefactor": 14.0}, {"step": "C6H6* → C6H6(g)", "values": "as above"}]}, "the_precursor_alone": {"about": "One dose and purge of the precursor on the clean face at 400 °C, in rev-vdW-DF2's simulation.", "gases_given_off_less_taken_up_per_nm2": {"H2(g)": 7.4, "Ru(C6H6)(tmm)(g)": -2.1, "C6H6(g)": 0.92}, "left_on_each_nm2": {"CCHC*": 5.3}, "one_of_its_routes": "Ru(C6H6)(tmm)(g) → Ru(s) + C6H6(g) + 4/3 CCHC* + 7/3 H2(g)", "steps": [{"step": "Ru(C6H6)(tmm)(g) → Ru(C6H6)(tmm)*", "values": "as above"}, {"step": "Ru(C6H6)(tmm)* → Ru(CH2C(CH)CH2)(C6H6)* + H*", "values": "as above"}, {"step": "Ru(CH2C(CH)CH2)(C6H6)* → Ru(C6H6)* + CH2C(CH)CH2*", "values": "as above"}, {"step": "Ru(C6H6)* → Ru* + C6H6*", "values": "as above"}, {"step": "C6H6* → C6H6(g)", "values": "as above"}, {"step": "CH2C(CH)CH2* → CH2C(C)CH2* + H*", "values": "as above"}, {"step": "CH2C(C)CH2* → CH2C(C)CH* + H*", "values": "as above"}, {"step": "CH2C(C)CH* → CH2CC* + CH*", "times": "1/3", "rev-vdW-DF2": [-0.5, 0.8, 5.6, 7.0, 8.0], "r²SCAN+rVV10": [-0.6, 0.85, 5.0, 6.5, 7.6], "optB88-vdW": [-0.48, 0.77, 5.9, 7.2, 8.2], "RPBE": [-0.49, 0.66, 7.0, 8.2, 9.0], "bonds_at_the_saddle": "C–C 1.87 Å", "log10_prefactor": 14.0}, {"step": "CH2C(C)CH* → CH2C(C)C* + H*", "times": "2/3", "values": "as above"}, {"step": "CH2C(C)C* → CH2CC* + C*", "times": "2/3", "values": "as above"}, {"step": "CH2CC* → CH2C* + C*", "rev-vdW-DF2": [-0.57, 1.02, 2.2, 4.1, 5.4], "r²SCAN+rVV10": [-0.69, 1.01, 2.3, 4.1, 5.4], "optB88-vdW": [-0.57, 1.03, 2.1, 4.0, 5.3], "RPBE": [-0.53, 1.03, 2.1, 4.0, 5.3], "bonds_at_the_saddle": "C–C 2.02 Å", "log10_prefactor": 13.1}, {"step": "CH2C* → CHC* + H*", "rev-vdW-DF2": [-0.1, 0.81, 6.2, 7.5, 8.4], "r²SCAN+rVV10": [-0.18, 0.77, 6.6, 7.8, 8.7], "optB88-vdW": [0.03, 0.94, 4.8, 6.3, 7.4], "RPBE": [0.05, 0.93, 4.9, 6.4, 7.4], "bonds_at_the_saddle": "C–H 1.48 Å", "log10_prefactor": 14.6}, {"step": "CH* + C* → CHC*", "times": "1/3", "rev-vdW-DF2": [0.3, 1.35, -1.4, 1.1, 2.9], "r²SCAN+rVV10": [0.41, 1.48, -2.8, 0.0, 1.9], "optB88-vdW": [0.32, 1.36, -1.5, 1.1, 2.8], "RPBE": [0.26, 1.31, -0.9, 1.5, 3.2], "bonds_at_the_saddle": "C–C 2.12 Å", "log10_prefactor": 13.0}, {"step": "CHC* + C* → CCHC*", "times": "4/3", "values": "as above"}, {"step": "2 H* → H2*, with no saddle by assumption", "times": "7/3", "values": "as above"}, {"step": "H2* → H2(g)", "times": "7/3", "values": "as above"}, {"step": "Ru* → Ru(s)", "values": "as above"}]}, "by_thermodynamics": {"about": "Each reactant's most favourable overall reaction by itself or with the film, whatever its rate, among the calculated solids and this network's gases, by rev-vdW-DF2's free energy at 300 °C.", "Ru(C6H6)(tmm)": {"reaction": "Ru(C6H6)(tmm)(g) → Ru(s) + 7 C(s) + 3 CH4(g)", "electronic energy, and free energy at 200, 300 and 400 °C with each gas at 1 bar, in eV": {"rev-vdW-DF2": [-5.36, -6.56, -6.78, -6.99], "r²SCAN+rVV10": [-5.51, -6.7, -6.93, -7.14], "optB88-vdW": [-5.46, -6.66, -6.89, -7.1], "RPBE": [-4.43, -5.63, -5.85, -6.06]}, "agreement": "The functionals agree on the sign at 300 °C, where they differ by up to 1.08 eV, or 16% of its mean size."}, "O2": {"reaction": "Ru(s) + O2(g) → RuO2(s)", "electronic energy, and free energy at 200, 300 and 400 °C with each gas at 1 bar, in eV": {"rev-vdW-DF2": [-3.52, -2.56, -2.37, -2.18], "r²SCAN+rVV10": [-3.73, -2.77, -2.58, -2.4], "optB88-vdW": [-3.79, -2.83, -2.64, -2.45], "RPBE": [-2.5, -1.54, -1.35, -1.16]}, "agreement": "The functionals agree on the sign at 300 °C, where they differ by up to 1.29 eV, or 58% of its mean size."}, "NH3": {"reaction": "NH3(g) → 3/2 H2(g) + 1/2 N2(g)", "electronic energy, and free energy at 200, 300 and 400 °C with each gas at 1 bar, in eV": {"rev-vdW-DF2": [0.84, -0.01, -0.12, -0.24], "r²SCAN+rVV10": [0.99, 0.14, 0.03, -0.09], "optB88-vdW": [0.77, -0.08, -0.19, -0.31], "RPBE": [0.8, -0.05, -0.16, -0.28]}, "agreement": "The functionals disagree on the sign at 300 °C, where they differ by up to 0.22 eV, or 176% of its mean size."}}, "decomposition_in_the_gas": {"method": "Single points in Gaussian bases in our DFT code, on PBE0-D3(BJ) structures, for the single steps that a search with the learned potential OrbMol-v2 found likeliest. Saddles have transition-state theory's rates, and bonds that break without one a ceiling, from rejoining at every collision. The rates are for 10 Pa of the vapour in 100 Pa of N2, and are forward ones alone, so less is lost where the products rejoin. Surfaces, chains and routes of several steps aren't counted, and can be far faster. Against 5 measured rates of silanes' and aluminium alkyls' eliminations at high pressure, the rates were off by a mean factor of 18.1 in ωB97M-V, 19.8 in PBE0-D3(BJ) and 86.0 in r²SCAN-D4. As free-energy barriers, in ωB97M-V, 8 differences between them of over 0.2 eV (0.68 on average) were 29% off, and 100% had the right sign. So ωB97M-V missed our pass mark (tenfold, with differences under 50% off and 85% right in sign). No transition metal's rate was checked, nor the slowing at low pressure. These rates aren't in the simulation.", "Ru(C6H6)(tmm)": {"fastest_at_400_°C": "Ru(C6H6)(tmm) → Ru(tmm) + C6H6", "doubts": ["Some of these results are doubtful; see the notes after them."], "log10 of a ceiling on the calculated channels' forward rate per second at 200, 300 and 400 °C": {"ωB97M-V": [-11.8, -6.5, -2.8], "PBE0-D3(BJ)": [-12.4, -7.0, -3.2], "r²SCAN-D4": [-13.9, -8.2, -4.2], "ωB97M(2)": [-18.7, -12.2, -7.6], "CCSD(T)": [-16.1, -10.0, -5.8]}, "notes_on_the_results": {"doubts": ["ωB97M-V's energy of Ru(C6H6)(tmm) → Ru(tmm) + C6H6 is 39 kJ/mol below CCSD(T)'s 324 (both electronic), so the main value is unsure.", "The energy of Ru(C6H6)(tmm) → Ru(tmm) + C6H6 by ωB97M(2) lies 44 kJ/mol outside the other functionals' 285 to 304 (all electronic). Either side may be wrong."]}}, "O2": {"fastest_at_400_°C": "O2 → 2 O", "log10 of a ceiling on the calculated channels' forward rate per second at 200, 300 and 400 °C": {"ωB97M-V": [-48.3, -38.7, -32.0], "PBE0-D3(BJ)": [-49.1, -39.4, -32.5], "r²SCAN-D4": [-51.4, -41.2, -34.1], "ωB97M(2)": [-47.9, -38.4, -31.7], "CCSD(T)": [-45.8, -36.6, -30.2]}}, "NH3": {"fastest_at_400_°C": "NH3 → NH2 + H", "log10 of a ceiling on the calculated channels' forward rate per second at 200, 300 and 400 °C": {"ωB97M-V": [-38.2, -29.6, -23.6], "PBE0-D3(BJ)": [-36.8, -28.6, -22.7], "r²SCAN-D4": [-36.3, -28.1, -22.3], "ωB97M(2)": [-38.4, -29.8, -23.8], "CCSD(T)": [-37.9, -29.4, -23.5]}}}}, "simulated_growth": {"about": "Simulated every 25 °C. Growth is the metal's atoms a nm² in the last cycle, and counts from 0.15. It's unlimited, as in chemical vapour deposition, if it's over 30 or if a dose of the precursor by itself still deposits over a quarter as much after 200 to 1,900 s of it, on the shared steps, which lack any traps or routes that this cycle's add. That deposit may then still be changing, by tenfold or more. What one reactant deposits otherwise is named at about that share, and etching is a net loss of the metal. Such rates assume an endless supply of gas. Self-limited growth needn't be saturated, since the cycle may clear the residues that stop a reactant by itself. A window is where growth is self-limited, the metal's share of the deposit is within 9 at.% of the film's, the precursor doesn't go on depositing with its residues, and no foreign solid is named. One is named only if it's favoured at the end of every dose (in unlimited growth, of the precursor's), among the elements and the incomplete set of compounds, nearly all binary, that were calculated. The face also has to hold over one atom a nm² of each of its foreign elements, even if only in whole ligands, so a solid may be favoured within a window too. Of several, the one that gains most for each of its atoms is named, though another may be more stable. Where the cycles swing, and no solid passes that test in all of them, one that passes it in over half of them is named. All four functionals put every checked deposition from a halide, a carbonyl or RuO4 too far uphill, by about half of its enthalpy's mean size, so a lack of growth, or etching, may be false even where they agree.", "doubt": "The precursor's carbon has no sink in the model's main runs, so any that stays shuts the face, and limits the growth by assumption. A lack of deposition by the precursor alone, or a window's upper end, is therefore no sign that it's stable. In the other limit, if its carbon can also become graphite with no barrier, which may be too easy, the precursor alone first goes on depositing at 275 °C in rev-vdW-DF2. Only bare C atoms and chains become graphite, so any other fragments can jam the face, and delay that by over 100 K. RuO2 leaves as fast as its vapour pressure in the model allows at 500 °C in RPBE. That rate is an upper bound, and the pressure can be several powers of ten off, so any etching, onset or end of growth there is unsure. At 200 °C in optB88-vdW the cycles don't settle, but swing, and their mean is given. Such swings need the model's uniform layer, and may not be real. Up to 400 °C the film is etched as RuO4 in only some functionals (350 to 400 °C in RPBE), so that may be their error. Whether rev-vdW-DF2 has a window rests on which adsorbates are assumed to crowd each other.", "rev-vdW-DF2": {"outcomes": {"50 to 225 °C": "no growth of Ru, with solid RuO2 favoured", "250 to 650 °C": "self-limited growth"}, "°C": [100, 150, 200, 250, 300, 350, 400], "Ru in a cycle": [0, 0, 0.086, 3.6, 4.5, 4.6, 4.4], "Ru from the precursor alone, with no sink for its carbon": [0, 0, 0, 0, 0, 0, 0], "Ru from the precursor alone, if its residues can form solids, and its carbon graphite, with no barrier": [0, 0, 0.0085, 0, 5.3, 26, 970], "still_changing_in_the_last_cycle": "200 °C", "earlier_cycles_that_did_grow_where_the_last_doesn't,_if_ten_or_more": {"200 °C": 26, "225 °C": 18}, "C left in broken ligands by its first dose": [14, 14, 14, 15, 15, 16, 16], "at_225_°C_where_the_cycles_give_no_growth": {"left_on_each_nm2": {"O*": 16, "RuO(tmm)*": 2.4}, "most_limiting_step": "Ru(C6H6)(tmm)* → Ru(CH2C(CH)CH2)(C6H6)* + H*, in the dose and purge of Ru(C6H6)(tmm). Its barrier on the bare face is 0.62 eV. Made ten times faster both ways, it raises the growth a few cycles later from 0.0009 to 0.0028, the most of 24 tried that pile up no residue. Over the last 20 of 200 more cycles the mean growth is 0.0034 with that haste, and 0.00084 without."}}, "r²SCAN+rVV10": {"outcomes": {"50 to 275 °C": "no growth of Ru, with solid RuO2 favoured", "300 to 325 °C": "self-limited growth, with solid RuO2 favoured", "350 to 650 °C": "self-limited growth"}, "°C": [100, 150, 200, 250, 300, 350, 400], "Ru in a cycle": [0, 0, 0, 0, 3.4, 4.4, 4.6], "Ru from the precursor alone, with no sink for its carbon": [0, 0, 0, 0, 0, 0, 0], "Ru from the precursor alone, if its residues can form solids, and its carbon graphite, with no barrier": [0, 0, 0, 2.9, 4.7, 5.8, 29], "earlier_cycles_that_did_grow_where_the_last_doesn't,_if_ten_or_more": {"275 °C": 21}, "C left in broken ligands by its first dose": [13, 12, 12, 14, 15, 15, 16], "at_275_°C_where_the_cycles_give_no_growth": {"left_on_each_nm2": {"O*": 16, "RuO(tmm)*": 2.4}, "most_limiting_step": "Ru(C6H6)(tmm)* → Ru(CH2C(CH)CH2)(C6H6)* + H*, in the dose and purge of Ru(C6H6)(tmm). Its barrier on the bare face is 0.66 eV. Made ten times faster both ways, it raises the growth a few cycles later from 0.0023 to 0.0082, the most of 21 tried that pile up no residue. Over the last 20 of 200 more cycles the mean growth is 0.19 with that haste, and 0.0023 without."}}, "optB88-vdW": {"outcomes": {"50 to 225 °C": "no growth of Ru, with solid RuO2 favoured", "250 to 275 °C": "self-limited growth, with solid RuO2 favoured", "300 to 650 °C": "self-limited growth"}, "°C": [100, 150, 200, 250, 300, 350, 400], "Ru in a cycle": [0, 0, 0.035, 3.9, 4.4, 4.5, 4.3], "Ru from the precursor alone, with no sink for its carbon": [0, 0, 0, 0, 0, 0, 0], "Ru from the precursor alone, if its residues can form solids, and its carbon graphite, with no barrier": [0, 0, 0, 0, 5.0, 80, 2200], "still_changing_in_the_last_cycle": "225 °C", "earlier_cycles_that_did_grow_where_the_last_doesn't,_if_ten_or_more": {"225 °C": 40}, "where_the_layer_swings_from_cycle_to_cycle_so_that_the_last_ones'_mean_is_given": "200 °C", "C left in broken ligands by its first dose": [15, 14, 15, 15, 15, 16, 16], "at_225_°C_where_the_cycles_give_no_growth": {"left_on_each_nm2": {"O*": 16, "RuO(tmm)*": 2.3, "RuO(C6H6)*": 0.096}, "most_limiting_step": "Ru(C6H6)(tmm)* → Ru(CH2C(CH)CH2)(C6H6)* + H*, in the dose and purge of Ru(C6H6)(tmm). Its barrier on the bare face is 0.66 eV. Made ten times faster both ways, it raises the growth a few cycles later from 0.013 to 0.15, the most of 37 tried that pile up no residue. Over the last 20 of 200 more cycles the mean growth is 0.042 with that haste, and 0.0064 without."}}, "RPBE": {"outcomes": {"50 to 300 °C": "no growth of Ru, with solid RuO2 favoured", "325 to 650 °C": "etching"}, "°C": [100, 150, 200, 250, 300, 350, 400], "Ru in a cycle": [0, 0, 0, 0, -0.0086, -1.1, -1.2], "Ru from the precursor alone, with no sink for its carbon": [0, 0, 0, 0, 0, 0, 0], "Ru from the precursor alone, if its residues can form solids, and its carbon graphite, with no barrier": [0, 0, 0, 0, 0, 0, 0], "C left in broken ligands by its first dose": [0, 0, 0, 0, 0.012, 0.025, 0.049], "at_300_°C_where_the_cycles_give_no_growth": {"left_on_each_nm2": {"O*": 14}}}, "rev-vdW-DF2, if every adsorbate crowds every other": {"50 to 150 °C": "no growth of Ru, with solid RuO2 favoured", "175 to 350 °C": "no growth of Ru, with solid C favoured", "375 to 475 °C": "no growth of Ru, with solid RuO2 favoured", "500 °C": "self-limited growth", "525 °C": "no growth of Ru", "550 °C": "etching", "575 to 650 °C": "self-limited growth"}}, "one_simulated_cycle": {"about": "Cycle 3 of rev-vdW-DF2's simulation at 325 °C, on each nm². Only the largest amounts are given.", "doses": [{"dose": "Ru(C6H6)(tmm)", "gases_given_off_less_taken_up": {"H2(g)": 11, "Ru(C6H6)(tmm)(g)": -4.5, "C6H6(g)": 4.4, "CO2(g)": 3.5, "CO(g)": 0.63, "H2O(g)": 0.5}, "left_after_its_purge": {"O*": 7.7, "CCHC*": 2.4, "CHCCHCC*": 1.4, "C*": 0.52}}, {"dose": "O2", "gases_given_off_less_taken_up": {"O2(g)": -19, "CO2(g)": 15, "H2(g)": 2.6, "H2O(g)": 0.071}, "left_after_its_purge": {"O*": 16}}, {"dose": "NH3", "gases_given_off_less_taken_up": {"O2(g)": 0.0053}, "left_after_its_purge": {"O*": 16}}]}, "simulated_window_up_to_400_°C": {"rev-vdW-DF2": "250 to 400 °C", "r²SCAN+rVV10": "350 to 400 °C", "optB88-vdW": "300 to 400 °C", "RPBE": "none", "agreement": "The functionals disagree on whether there is one.", "rev-vdW-DF2, if every adsorbate crowds every other": "none", "what the precursor's own deposition leaves of each window if its carbon can also become graphite with no barrier": {"rev-vdW-DF2": "250 °C", "r²SCAN+rVV10": "none", "optB88-vdW": "none"}, "caveat": "Within rev-vdW-DF2's window, a long dose of the precursor by itself favours solid C. It might go on decomposing on that solid, which the model can't show, so a real window may end far lower.", "solids_within_a_cycle": "At 325 °C rev-vdW-DF2 favours solid C after Ru(C6H6)(tmm), by 0.70 eV an atom; and RuO2 after O2, by 0.66 eV an atom; and RuO2 after NH3, by 0.37 eV an atom. The model keeps such atoms on top, for another dose to remove, so a real film may be less pure, or that solid.", "self-limited growth, without the window's other conditions": {"rev-vdW-DF2": "250 to 400 °C", "r²SCAN+rVV10": "300 to 400 °C", "optB88-vdW": "250 to 400 °C", "RPBE": "none"}}}